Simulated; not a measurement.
{"formula": "Ta3Zn3N", "space_group": "Fd-3m", "property": "vacancy", "of": {"defect": "Ta vacancy", "charge": 0}, "method": {"name": "r²SCAN supercell, relaxed in a fixed cell", "program": "dft", "known_error": "In 25 pure metals the vacancy's energy was 0.3 eV from the measured one on average and up to 1.1 eV off; no alloy or metallic compound was checked, and of magnetic compounds only two oxides, whose O vacancies were 0.3 and 0.9 eV too high."}, "notes": ["It is in a supercell of 56 atoms that repeats every 8.2 Å.", "In the compound the chemical potential of Ta is at most its element's, and wherever it is lower, the vacancy costs less by as much.", "The values leave out spin–orbit coupling."], "values": {"formation_energy_with_its_atom_put_in_its_element_eV": 2.39, "the_same_with_no_atom_moved_eV": 2.72, "element_as": "bcc Ta (space group Im-3m)", "change_of_net_moment_muB": 0.0}, "structure": {"origin_choice": 2, "cell": {"a": 11.567}, "sites": [["Ta", "48f", 0.4428, 0.125, 0.125], ["Zn", "16c", 0, 0, 0], ["Zn", "32e", 0.2072, 0.2072, 0.2072], ["N", "16d", 0.5, 0.5, 0.5]], "relaxed_in": "r²SCAN", "starting_structure": "a calculated one from the Alexandria database"}, "ground_state": {"method": "r²SCAN", "program": "dft", "energy_above_hull_meV_per_atom": 0, "magnetic_order": "none"}, "notes_on_the_results": {"notes": ["Relaxing moves the nearest atoms: 2 N by 0.02 Å inwards.", "A learned potential (PET-OMat) gave DFT its first guess, and found no other low minimum by pushing the atoms around this vacancy."]}, "run_times": {"this_property": ["The learned potential PET-OMat, relaxations of a supercell with a vacancy (55 atoms, 1 defect position): 43 s on 16 vCPUs (Intel Xeon).", "r²SCAN relaxation in a fixed cell, 2 runs (25 k-points): 43 s (56 atoms, 4 steps) and 57 s (55 atoms, 6 steps) on 16 vCPUs (Intel Xeon).", "r²SCAN single point, 4 runs (55 atoms): from 49 s (25 k-points) to 2.9 min (196 k-points) on 16 vCPUs (Intel Xeon), summing to 6.7 min.", "r²SCAN single point (28 atoms, 392 k-points): 7 s on one H100 GPU.", "r²SCAN single point (28 atoms, 50 k-points): 13 s on 4 vCPUs (Intel Xeon 6975P-C).", "Together these used 2.4 vCPU-hours and 7 s of an H100.", "Its runs, timed or not, include those on the perfect crystal, but not any shared ones behind its element's energy."]}}